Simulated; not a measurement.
{"step": "Si–H + NH₃ → Si–NH₂ + H₂", "site": "a dangling bond on Si, backed by two Ge and one O", "place": "0.4 Å into the Si₀.₇₅Ge₀.₂₅ from interface 4, the lower (001) face of Si₀.₇₅Ge₀.₂₅ under SiO₂", "stack": "HfO₂/SiO₂ on Si₀.₇₅Ge₀.₂₅(001)", "series": ["a molecule that takes the H off one passivated site (at H114, a dangling bond on Si, backed by two Ge and one O) in a stack of HfO₂/SiO₂ on Si₀.₇₅Ge₀.₂₅(001), by the molecule", "the step X–H + NH₃ → X–NH₂ + H₂ (X is the site's own atom), at the dangling bonds in a stack of HfO₂/SiO₂ on Si₀.₇₅Ge₀.₂₅(001)", "X–H + NH₃ → X–NH₂ + H₂ (X is the site's own atom), at the dangling bond that H114 leaves in a stack of HfO₂/SiO₂ on Si(001), and in stacks of the same bonding, by the channel's share of Ge"], "model": "The clean cell has 289 atoms and is 10.9 × 10.9 Å in the plane. It repeats 16 Å of Si₀.₇₅Ge₀.₂₅, 6 Å of amorphous SiO₂, 10 Å of amorphous HfO₂ and 6 Å of amorphous SiO₂, with no vacuum. The cell is a periodic stack of 16 Å of Si₀.₇₅Ge₀.₂₅(001), at Si's r²SCAN lattice in the plane, and 10 Å of amorphous HfO₂, of about 9.5 g/cm³, with 6 Å of amorphous SiO₂ between them on each side. The alloy is ordered, and its outermost plane on each face is all Si. The channel's two faces have 24 Si–O and 4 Si–H bonds, and 2 Si–Si between their own atoms. The film has just enough oxygen to close every shell. The learned potentials NEP89 and PET-MAD melted the film and cooled it over about 160 ps, with restraints that kept the faces' chosen bonds, the layers and a small dipole, and kept it from crystallising. It was chosen from several such quenches for a clean gap and a weak field in the channel, in r²SCAN, as HfO₂/SiO₂ on Si(001), whose elements were then changed. r²SCAN made and undid 12 defects in it, to let it settle, and relaxed its atoms and its period. A real interface has many local structures, and this is only one model.", "method": "Plane-wave PAW DFT in our DFT code, with waves that fade out about a cutoff of 510 eV and end at 561, the one k-point (¼, ¼, ¼) and 0.01 eV of Gaussian smearing. A model of springs sketched routes for this step, with its possible partners and the sides from which they meet. PET-MAD and another learned potential followed those, and proposed 7 routes. The meta-GGA r²SCAN took a single point at each one's top, and relaxed the ends of the lowest 5, with all atoms free in a fixed lattice. It ran a climbing-image nudged elastic band of five inner images on 3 of them, and the one with about the lowest top is given, with a preference for the named bonds and for low ends. The screened hybrid HSE06 then relaxed that route's ends and band again. The values in the double range-separated hybrid HISS are single points on HSE06's structures. The values in r²SCAN+rVV10 and the GGA RPBE are single points on r²SCAN's structures. The periodic images of each stage's fitted dipole are removed by this study's own model of layered dielectrics. Every functional's start, top and end were solved with a search for lower electronic states. This is one step at one site of one model, and another mechanism can be lower. The energies have no vibrations, tunnelling or temperature.", "known_errors": "Against 10 measured activation energies of H₂'s reaction with dangling bonds and of the H's loss, with zero-point terms, HSE06 was 0.35 eV off on average (16% of their size). That missed our marks, but beat predicting no change between like cases. The others' mean misses were: HISS 0.36 eV (17%), r²SCAN 0.39 eV (18%). At the Si and Ge of a channel, its barriers counted from H₂ in the gas were on average 0.33 eV too low (21%), and its energies to free an H atom 0.48 eV too high (18%). Some of the measured barriers count from H₂ dissolved in the oxide, which could move that first error by 0.1 eV (6%) either way. Those are all in Si, SiGe, SiC or SiO₂, and no other material's, passivant's or step's energy was checked. In 162 cases drawn at random, a wider search from another seed found a top over 0.1 eV lower in r²SCAN for 11, by up to 1.05 eV (65% of its barrier). In 124 cases, VASP's r²SCAN barrier on the same structures differed by 0.01 eV on average (0.9%).", "notes": ["In HSE06 the molecule starts bonded to Hf266, 1.29 eV under the separated parts, so the barrier from the start includes freeing it from there.", "In r²SCAN another route's end, with the products placed otherwise, lies 0.29 eV under this one's, so the barrier from there is that much higher."], "conventions": "The reaction energy is the end's less the start's. Each is this route's own local minimum, with the reactants or the products side by side, and their lowest form can lie well under it. Atoms keep their numbers in the clean stack, but for added ones and the site's own H, which follow those, and z runs across the layers. Each near atom is given in one periodic image, so a bond may cross the cell's edge. An IAO charge is an atom's charge in our DFT code's intrinsic atomic orbitals.", "bonds_in_HSE06": {"broken": ["Si4–H290", "Hf266–N291", "N291–H294"], "formed": ["Si4–N291", "H290–H294"]}, "barrier_eV": {"HSE06": 2.73, "HISS": 2.94, "r²SCAN": 2.75, "r²SCAN+rVV10": 2.77, "RPBE": 2.55}, "reverse_barrier_eV": {"HSE06": 1.33, "HISS": 1.48, "r²SCAN": 1.41, "r²SCAN+rVV10": 1.41, "RPBE": 1.25}, "reaction_energy_eV": {"HSE06": 1.4, "HISS": 1.46, "r²SCAN": 1.34, "r²SCAN+rVV10": 1.35, "RPBE": 1.3}, "eV over the neutral passivated site alone and NH₃ in the gas": {"start": {"HSE06": -1.29, "HISS": -1.43, "r²SCAN": -1.51, "r²SCAN+rVV10": -1.78, "RPBE": -0.75}, "top": {"HSE06": 1.44, "HISS": 1.51, "r²SCAN": 1.24, "r²SCAN+rVV10": 0.98, "RPBE": 1.81}, "end": {"HSE06": 0.1, "HISS": 0.02, "r²SCAN": -0.17, "r²SCAN+rVV10": -0.43, "RPBE": 0.56}}, "agreement_of_the_functionals": {"spread_of_the_barrier": "0.39 eV, or 14% of HSE06's barrier", "all_give_the_reaction_energy_one_sign": true}, "paths": {"HSE06": {"distance_along_it_angstrom": [0.0, 2.91, 5.39, 8.77, 10.78, 13.26, 15.79], "uncorrected_energy_eV": [0.0, 0.51, 1.52, 2.73, 1.63, 1.63, 1.39], "lengths_angstrom": {"Si4–H290": [1.49, 1.49, 1.5, 1.93, 2.33, 2.66, 3.05], "Si4–N291": [4.02, 3.51, 2.05, 1.83, 1.71, 1.71, 1.7], "Hf266–N291": [2.33, 2.49, 3.95, 4.5, 4.25, 4.14, 4.45], "H290–H294": [3.26, 2.18, 2.31, 1.09, 0.75, 0.74, 0.74], "N291–H294": [1.02, 1.02, 1.01, 1.25, 2.54, 2.38, 2.94]}}, "r²SCAN": {"distance_along_it_angstrom": [0.0, 3.17, 6.0, 8.86, 10.76, 12.94, 16.08], "uncorrected_energy_eV": [0.0, 0.29, 1.6, 2.75, 1.71, 1.69, 1.34], "lengths_angstrom": {"Si4–H290": [1.49, 1.49, 1.51, 1.87, 2.44, 2.47, 3.04], "Si4–N291": [4.03, 3.66, 2.04, 1.84, 1.72, 1.72, 1.7], "Hf266–N291": [2.32, 2.39, 3.95, 4.44, 4.2, 4.11, 4.46], "H290–H294": [3.32, 2.96, 2.34, 1.08, 0.74, 0.74, 0.74], "N291–H294": [1.02, 1.02, 1.02, 1.26, 2.9, 2.31, 2.95]}}}, "hydrogen's_vibrations_in_r²SCAN": {"moving_atoms_with_all_others_held": ["H290", "H294"], "harmonic_modes_per_cm": {"start": [637, 769, 971, 1233, 2136, 3378], "top": ["1366i", 612, 821, 1387, 1538, 1742], "end": [249, 290, 324, 397, 574, 4439]}, "zero_point_energy_to_add_eV": {"barrier": {"H": -0.188, "D": -0.133}, "reverse_barrier": {"H": -0.011, "D": -0.008}, "reaction_energy": {"H": -0.177, "D": -0.125}}}, "rates": {"about": "Estimates as (kT/h) exp(−barrier/kT), with any zero-point term above, and with no entropy or tunnelling. They are for atoms that already lie as at that end, so the supply of a reactant isn't in them. A barrier under 0.15 eV has none, nor has a path with no top between its ends, or an end that is held or that lies over a dip. The isotope ratio is from the harmonic partition functions of the modes above. An error of 0.1 eV is a factor of 18 at 125 °C, and of 6 at 400 °C.", "forward at 125 °C": {"log10_per_second": {"HSE06": -19.3, "HISS": -21.9, "r²SCAN": -19.5, "r²SCAN+rVV10": -19.8, "RPBE": -17.0}, "spread_in_decades": 4.9, "rate_over_that_with_D_for_every_moving_H": 5.2}, "forward at 400 °C": {"log10_per_second": {"HSE06": -5.9, "HISS": -7.5, "r²SCAN": -6.0, "r²SCAN+rVV10": -6.2, "RPBE": -4.5}, "spread_in_decades": 3.0, "rate_over_that_with_D_for_every_moving_H": 2.8}, "reverse at 125 °C": {"log10_per_second": {"HSE06": -3.8, "HISS": -5.7, "r²SCAN": -4.8, "r²SCAN+rVV10": -4.8, "RPBE": -2.8}, "spread_in_decades": 2.9, "rate_over_that_with_D_for_every_moving_H": 2.2}, "reverse at 400 °C": {"log10_per_second": {"HSE06": 3.3, "HISS": 2.1, "r²SCAN": 2.7, "r²SCAN+rVV10": 2.7, "RPBE": 3.9}, "spread_in_decades": 1.8, "rate_over_that_with_D_for_every_moving_H": 2.1}}, "electrons_in_HSE06": {"gap of Si₀.₇₅Ge₀.₂₅, eV": 0.91, "start": {"iao_charges": {"H290": -0.14, "N291": -0.78, "H292": 0.34, "H293": 0.33, "H294": 0.33, "Si4": 0.73}}, "top": {"iao_charges": {"H290": -0.3, "N291": -0.82, "H292": 0.33, "H293": 0.33, "H294": 0.25, "Si4": 0.92}}, "end": {"iao_charges": {"H290": -0.02, "N291": -0.93, "H292": 0.31, "H293": 0.31, "H294": 0.01, "Si4": 1.04}}}, "ends_in_HSE06": {"start": [{"atom": "H290", "bonds_angstrom": {"Si4": 1.489}}, {"atom": "N291", "bonds_angstrom": {"H292": 1.015, "H293": 1.015, "H294": 1.016, "Hf266": 2.326}, "bond_angles_degrees": [105.5, 106.5, 107.0, 107.5, 114.5, 115.4]}, {"atom": "H292", "bonds_angstrom": {"N291": 1.015}}, {"atom": "H293", "bonds_angstrom": {"N291": 1.015}}, {"atom": "H294", "bonds_angstrom": {"N291": 1.016}}, {"atom": "Si4", "bonds_angstrom": {"H290": 1.489, "O110": 1.633, "Ge10": 2.351, "Ge15": 2.356}, "bond_angles_degrees": [104.8, 106.2, 108.2, 110.9, 112.8, 113.3]}], "end": [{"atom": "H290", "bonds_angstrom": {"H294": 0.741}}, {"atom": "N291", "bonds_angstrom": {"H293": 1.007, "H292": 1.007, "Si4": 1.7}, "bond_angles_degrees": [109.8, 119.0, 120.1]}, {"atom": "H292", "bonds_angstrom": {"N291": 1.007}}, {"atom": "H293", "bonds_angstrom": {"N291": 1.007}}, {"atom": "H294", "bonds_angstrom": {"H290": 0.741}}, {"atom": "Si4", "bonds_angstrom": {"O110": 1.62, "N291": 1.7, "Ge10": 2.337, "Ge15": 2.405}, "bond_angles_degrees": [100.1, 105.5, 107.4, 107.6, 110.5, 124.4]}]}, "near_atoms_in_HSE06_angstrom": {"start": {"H294": [-1.24, 0.33, -3.49], "H290": [-0.75, -0.56, -0.4], "N291": [-1.2, -0.64, -3.19], "H293": [-1.6, -0.69, -2.26], "Si4": [-1.43, -1.16, 0.79], "H292": [-0.21, -0.85, -3.1], "O115": [1.56, 1.53, -0.51], "Si5": [2.01, 2.16, 0.94], "O152": [-0.35, 2.29, -2.09], "Si185": [1.27, 1.99, -2.02], "Ge15": [0.1, -2.37, 2.11], "O110": [-2.53, -2.24, 0.25], "Ge10": [-2.68, 0.41, 2.01], "O199": [1.72, 0.8, -3.02], "Si14": [3.03, 0.4, 2.08], "O108": [2.82, -2.39, 0.6], "Si7": [1.71, -3.55, 0.85], "O109": [-2.64, 3.11, 0.55], "Si8": [3.99, -1.27, 0.65], "Si228": [-1.44, 3.53, -2.19], "O117": [1.31, -4.15, -0.6], "O118": [4.27, -0.97, -0.94], "O177": [2.69, -2.67, -2.32], "O155": [-3.19, -2.57, -2.73], "Si3": [-3.49, -3.47, 0.73], "Si257": [1.93, -4.09, -2.1], "Si211": [1.91, 0.99, -4.65], "Si154": [4.2, -2.03, -2.2], "O223": [0.64, -4.3, -3.07], "O134": [0.99, -0.21, -5.25], "O192": [0.08, -2.6, -4.9], "O267": [-2.33, 1.87, -4.69], "Hf266": [-2.42, -2.11, -4.52], "O187": [-3.46, -0.28, -4.93], "Si166": [1.25, -1.74, -5.7], "Si224": [-3.86, 1.24, -4.61], "Si181": [-1.72, 3.34, -5.07]}, "top, those over 0.1 Å from the start": {"H294": [0.0, 0.0, 0.0], "H290": [0.02, 0.21, 1.07], "N291": [-0.66, -0.65, -0.84], "H293": [-1.22, -0.07, -1.45], "H292": [-0.2, -1.39, -1.37], "O155": [-3.1, -2.51, -2.78], "O192": [-0.04, -2.54, -4.84], "Hf266": [-2.49, -2.19, -4.66], "O187": [-3.32, -0.3, -4.9]}, "end, those over 0.1 Å from the start": {"H294": [1.49, -1.21, -1.31], "H290": [1.11, -0.93, -0.74], "N291": [-1.25, -0.29, -0.78], "H293": [-0.91, 0.66, -0.78], "Si4": [-1.58, -1.08, 0.69], "H292": [-0.81, -0.81, -1.52], "Ge15": [0.05, -2.3, 1.98], "O110": [-2.6, -2.28, 0.32], "O108": [2.89, -2.46, 0.61], "O155": [-3.08, -2.57, -2.75], "O192": [-0.02, -2.55, -4.81], "Hf266": [-2.47, -2.2, -4.61], "O187": [-3.31, -0.31, -4.87]}}, "other_routes_in_r²SCAN": ["Its top lies 0.00 eV over the given one's.", "Its top lies 0.10 eV over the given one's."], "run_times": ["r²SCAN relaxation in our DFT code (289 atoms): 197 s on 16 vCPUs (AMD EPYC).", "r²SCAN single point with a search for lower states in our DFT code (289 atoms): 242 s on 32 vCPUs (AMD EPYC).", "sketches of the reaction's routes from a model of springs: 3 s on 2 vCPUs (AMD EPYC).", "searches for saddles and their ends with a learned potential, and not DFT (293 atoms): 147 s on one shared H100.", "r²SCAN single point in our DFT code, 7 runs (293 atoms): 75 to 268 s each on 16 vCPUs (AMD EPYC 9R45, Intel Xeon).", "r²SCAN relaxation of a reaction's end in our DFT code, 10 runs (293 atoms): 209 to 1,608 s each on 16 vCPUs (AMD EPYC, Intel Xeon, Intel Xeon Platinum 8488C).", "search of the reaction's routes with the learned potential PET-MAD (293 atoms): 1,040 s on 16 vCPUs (AMD EPYC).", "r²SCAN relaxation of a reaction's end in our DFT code, 2 runs (293 atoms): 30 to 36 s each on one H100.", "r²SCAN elastic band in our DFT code, 3 runs (293 atoms): 139 to 161 s each on one H100.", "r²SCAN single point with a search for lower states in our DFT code, 3 runs (293 atoms): 28 to 35 s each on one H100.", "HSE06 relaxation in our DFT code (289 atoms): 642 s on 32 vCPUs (AMD EPYC).", "HSE06 single point with a search for lower states in our DFT code (289 atoms): 87 s on one H200.", "HSE06 relaxation of a reaction's end in our DFT code, 2 runs (293 atoms): 24 to 35 s each on one H100.", "HSE06 elastic band in our DFT code (293 atoms): 369 s on one H100.", "HSE06 single point with a search for lower states in our DFT code, 3 runs (293 atoms): 81 to 88 s each on one H100.", "HISS single point with a search for lower states in our DFT code, 4 runs (289 to 293 atoms): 97 to 110 s each on one H100.", "RPBE single point with a search for lower states in our DFT code, 3 runs (293 atoms): 17 to 22 s each on one H100.", "RPBE single point with a search for lower states in our DFT code (289 atoms): 91 s on 32 vCPUs (AMD EPYC).", "r²SCAN+rVV10 single point with a search for lower states in our DFT code, 3 runs (293 atoms): 17 to 28 s each on one H100.", "r²SCAN+rVV10 single point with a search for lower states in our DFT code (289 atoms): 119 s on 32 vCPUs (AMD EPYC).", "r²SCAN displacements of hydrogen in our DFT code, 3 runs (293 atoms): 753 to 2,738 s each on 16 vCPUs (AMD EPYC, Intel Xeon)."]}